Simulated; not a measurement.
{"formula": "Sr2Ag7Al3", "space_group": "P2/m", "property": "orbital make-up of the electronic states", "method": {"name": "r²SCAN, with Löwdin's projections of the states", "program": "our DFT code", "known_error": "In our tests on 61 crystals, our DFT code and VASP agreed within 0.05 eV on a centre and 1 point on a share nine times in ten, but another choice of orbitals often changes a share by 10 to 60% of itself, and typically moves a centre by 0.1 eV, or by 0.3 for an early metal's d and 0.7 for a metal's p."}, "notes": ["Our DFT code projects the states on free atoms' orbitals, made orthogonal by Löwdin's method, and our own script averages over energy, so counts and shares are approximate.", "A shell's centre is the mean energy of the middle 80% of its filled states, over all its element's atoms, and its marks are the means around their 10% and 90% points. Its count includes its share of the bonds, so a formally empty shell has one too.", "Energies are from the Fermi level, and states are counted down to −12 eV, or −17 for Al 3p. A shell may have gaps between its marks, so its centre is a mean and needn't be a level. Weight in a distant band can pull a mark far out, and the centre too.", "Densities of states are of both spins, and are converged to about 5%, except beside narrow peaks and in dips. Those at the Fermi level are averaged over about 0.1 eV, so beside a steep edge they take in its tail.", "The rest of the states lies in shells that aren't named, such as most elements' outer s, or in no orbital, as between the atoms. Most metals' empty p shells aren't projected on, so their neighbours' counts and shares take in part of that weight.", "The empty d shell of Sr is projected on for the shares, and not for the counts.", "The d shell of Sr is wide enough to take in part of the neighbours' states, so its weight at the Fermi level can be too high."], "values": {"filled_shells": {"Ag 4d": {"electrons_per_atom": 9.8, "centre_eV": -5.19, "lower_mark_eV": -6.2, "upper_mark_eV": -4.1}, "Al 3p": {"electrons_per_atom": 2.8, "centre_eV": -2.76, "lower_mark_eV": -6.4, "upper_mark_eV": -0.4}}, "states_at_the_fermi_level_per_eV_per_atom": 0.42, "mean_states_per_eV_per_atom_in_ranges_from_the_fermi_level": {"−1.5 to 0 eV": 0.37, "−0.3 to 0 eV": 0.39, "0 to 0.3 eV": 0.4, "0 to 1.5 eV": 0.35}, "shares_at_the_fermi_level_percent": {"Al 3p": 35, "Sr 4d": 24, "Ag 4d": 8, "the rest": 32}, "states_at_the_fermi_level_per_eV_per_atom_of_its_element": {"Sr 4d": 0.61, "Ag 4d": 0.055, "Al 3p": 0.59}}, "structure": {"cell": {"a": 5.812, "b": 4.522, "c": 9.523, "beta": 91.34}, "sites": [["Sr", "2m", 0.2358, 0, 0.7512], ["Ag", "1b", 0, 0.5, 0], ["Ag", "1e", 0.5, 0.5, 0], ["Ag", "1f", 0, 0.5, 0.5], ["Ag", "2m", 0.2549, 0, 0.098], ["Ag", "2m", 0.283, 0, 0.4092], ["Al", "1h", 0.5, 0.5, 0.5], ["Al", "2n", 0.2523, 0.5, 0.2504]], "relaxed_in": "r²SCAN", "starting_structure": "a calculated one, made by putting other elements into a structure from the Materials Project or the Crystallography Open Database and relaxing it with the learned potential PET-OMat"}, "ground_state": {"method": "r²SCAN", "program": "our DFT code", "energy_above_hull_meV_per_atom": 13, "magnetic_order": "none"}, "notes_on_the_results": {"notes": ["Within 1.5 eV of the Fermi level the density of states, per eV and atom and averaged over about 0.1 eV, is highest (0.43) at −0.05 eV. Within 1.5 eV of the Fermi level it is lowest (0.26) at the lower end of that range."]}, "run_times": {"this_property": ["Our DFT code, r²SCAN single point with density of states, 2 runs (12 atoms, 192 k-points, 1,260-point k-mesh for the density of states): 44 to 45 s each on 16 vCPUs (AMD EPYC).", "Of these, the runs added for the analysis of the shells (methods run: r²SCAN) used 12 vCPU-minutes.", "Of these, the runs added for the analysis of the Fermi level (methods run: r²SCAN) used 12 vCPU-minutes.", "A calculation may also rest on runs that weren't added for it."]}}